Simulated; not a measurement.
{"formula": "Y2Ni3Ga", "space_group": "P6_3/mmc", "property": "orbital make-up of the electronic states", "method": {"name": "r²SCAN, with Löwdin's projections of the states", "program": "our DFT code", "known_error": "In our tests on 61 crystals, our DFT code and VASP agreed within 0.05 eV on a centre and 1 point on a share nine times in ten, but another choice of orbitals often changes a share by 10 to 60% of itself, and typically moves a centre by 0.1 eV, or by 0.3 for an early metal's d and 0.7 for a metal's p."}, "notes": ["Our DFT code projects the states on free atoms' orbitals, made orthogonal by Löwdin's method, and our own script averages over energy, so counts and shares are approximate.", "A shell's centre is the mean energy of the middle 80% of its filled states, over all its element's atoms, and its marks are the means around their 10% and 90% points. Its count includes its share of the bonds, so a formally empty shell has one too.", "Energies are from the Fermi level, and states are counted down to −12 eV, or −17 for Y 4d, Ga 4s and Ga 4p. A shell may have gaps between its marks, so its centre is a mean and needn't be a level. Weight in a distant band can pull a mark far out, and the centre too.", "Densities of states are of both spins, and are converged to about 5%, except beside narrow peaks and in dips. Those at the Fermi level are averaged over about 0.1 eV, so beside a steep edge they take in its tail.", "The rest of the states lies in shells that aren't named, such as most elements' outer s, or in no orbital, as between the atoms. Most metals' empty p shells aren't projected on, so their neighbours' counts and shares take in part of that weight.", "The d shell of Y is wide enough to take in part of the neighbours' states, so its weight in the filled states and at the Fermi level can be too high."], "structure": {"cell": {"a": 5.224, "c": 8.12}, "sites": [["Y", "4f", "1/3", "2/3", 0.0604], ["Ni", "6h", 0.8323, 0.6646, 0.25], ["Ga", "2a", 0, 0, 0]], "relaxed_in": "r²SCAN", "starting_structure": "a calculated one from the Alexandria database"}, "values": {"filled_shells": {"Y 4d": {"electrons_per_atom": 2.3, "centre_eV": -2.38, "lower_mark_eV": -5.2, "upper_mark_eV": -0.5}, "Ni 3d": {"electrons_per_atom": 8.8, "centre_eV": -1.93, "lower_mark_eV": -3.0, "upper_mark_eV": -1.0}, "Ga 4s": {"electrons_per_atom": 1.2, "centre_eV": -7.13, "lower_mark_eV": -8.4, "upper_mark_eV": -3.0}, "Ga 4p": {"electrons_per_atom": 2.6, "centre_eV": -2.88, "lower_mark_eV": -5.2, "upper_mark_eV": -0.4}}, "states_at_the_fermi_level_per_eV_per_atom": 0.69, "mean_states_per_eV_per_atom_in_ranges_from_the_fermi_level": {"−1.5 to 0 eV": 1.17, "−0.3 to 0 eV": 0.63, "0 to 0.3 eV": 0.67, "0 to 1.5 eV": 0.74}, "shares_at_the_fermi_level_percent": {"Ni 3d": 42, "Y 4d": 29, "Ga 4p": 17, "Ga 4s": 1, "the rest": 11}, "states_at_the_fermi_level_per_eV_per_atom_of_its_element": {"Y 4d": 0.6, "Ni 3d": 0.58, "Ga 4s": 0.023, "Ga 4p": 0.72}}, "ground_state": {"method": "r²SCAN", "program": "our DFT code", "energy_above_hull_meV_per_atom": 34, "magnetic_order": "none"}, "notes_on_the_results": {"notes": ["Within 1.5 eV of the Fermi level the density of states, per eV and atom and averaged over about 0.1 eV, is highest (2.86) at −1.20 eV. It stays above half of that from −1.43 to −0.98 eV. Within 1.5 eV of the Fermi level it is lowest (0.50) at +0.85 eV."]}, "run_times": {"this_property": ["Our DFT code, r²SCAN single point with density of states (12 atoms, 320 k-points, 1,800-point k-mesh for the density of states): 20 s on 16 vCPUs (Intel Xeon)."]}}